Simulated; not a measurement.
{"formula": "YVO4", "space_group": "I4_1/amd", "property": "the gap and the moments in a hybrid functional", "method": {"name": "a hybrid functional, starting from the crystal as relaxed in r²SCAN", "program": "dft", "settings": {"hybrid": "B3LYP"}, "run_in": "B3LYP", "as_run": ["The DFT code calculated the crystal as relaxed in r²SCAN, with no atom moved, in B3LYP, which has 20% exact exchange at every range, with parameters fitted to molecules."], "in_general": "Bands and any moments are made self-consistent in the hybrid from the ground state's magnetic order, with atoms held and without spin–orbit coupling. The less a crystal screens, the more exact exchange it needs. In our tests against 125 nonmagnetic solids' measured gaps, HSE06 was mostly nearer where PBE0 gave under 5 eV, which averaged 0.5 too wide. PBE0 was nearer above. Beyond 6.5 eV both fell short. The DFT code gives the levels and the moments, and our own scripts find the band edges among them."}, "notes": ["The DFT code calculated the crystal as relaxed in r²SCAN, with no atom moved, in B3LYP, which has 20% exact exchange at every range, with parameters fitted to molecules."], "values": {"band_gap_by_B3LYP_in_eV": 4.78}, "structure": {"origin_choice": 2, "cell": {"a": 7.129, "c": 6.284}, "sites": [["Y", "4a", 0, 0.75, 0.125], ["V", "4b", 0, 0.25, 0.375], ["O", "16h", 0, 0.066, 0.2014]], "relaxed_in": "r²SCAN", "starting_structure": "a measured one from the Crystallography Open Database"}, "notes_on_the_results": {"notes": ["Band gap (B3LYP): 4.78 eV, direct, at Γ. r²SCAN's own gap is 3.34 eV, and direct."]}, "run_times": {"this_calculation": ["B3LYP single point with band energies (12 atoms, 32 k-points, bands at 1 k-point): 10 s on 16 vCPUs (AMD EPYC)."]}}